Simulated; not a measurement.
{"formula": "EuO", "space_group": "Fm-3m", "property": "the elastic constants, and the bulk, shear and Young's moduli", "method": {"name": "small strains, starting from the crystal as relaxed in BLYP", "program": "our DFT code", "run_in": "BLYP", "as_run": ["Our DFT code strained the relaxed crystal, in BLYP."], "in_general": "The cell is strained slightly along each independent direction, its atoms are relaxed, and the elastic constants are read from the stresses, in the ground state's own method and magnetic order. The moduli are Hill's means for a dense polycrystal at 0 K. They say how a perfect crystal gives at first, and nothing of when it yields or breaks. Our DFT code, VASP or ABINIT gives the forces and stresses, and our own scripts fit the constants to them. Outside our DFT code they also relax the atoms, and they correct VASP's stress for its cutoff.", "caveats": ["The ground state's runs didn't search the filling of the open d or f shell, so a state of lower energy, perhaps with a gap, may have been missed."]}, "notes": ["Our DFT code strained the relaxed crystal, in BLYP."], "values": {"bulk_modulus_in_GPa": 88, "shear_modulus_in_GPa": 58, "Young's_modulus_in_GPa": 143}, "structure": {"cell": {"a": 5.143}, "sites": [["Eu", "4a", 0, 0, 0], ["O", "4b", 0.5, 0.5, 0.5]], "relaxed_in": "BLYP", "starting_structure": "a measured one from the Crystallography Open Database"}, "notes_on_the_results": {"notes": ["Elastic constants in GPa (atoms relaxed under strains of about 2%): C₁₁ = 172, C₁₂ = 45.8, C₄₄ = 54.9.", "A polycrystal, by Hill's mean: bulk modulus 87.8 GPa, shear modulus 58.0 GPa, Young's modulus 143 GPa, Poisson's ratio 0.23."]}, "run_times": {"this_calculation": ["Our DFT code, BLYP relaxation in a fixed cell for the elastic constants, 2 runs (2 atoms, 22×22×22 k-mesh, spin-polarised, 1 step): 15 to 20 s each on 16 vCPUs (Intel Xeon).", "Our DFT code, BLYP relaxation in a fixed cell for the elastic constants (2 atoms, 22×22×22 k-mesh, spin-polarised, 1 step): 8 s on 4 vCPUs (Intel Xeon).", "Together these used 9.9 vCPU-minutes."]}}